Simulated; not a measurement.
{"material": "amorphous SiO₂/largely crystalline HfO₂ with an oxide layer of 75% Sr and 25% La", "family": "dipole layers between amorphous silica and largely crystalline hafnia", "design": {"dopant": "La", "codopant": "Sr", "share": 75}, "added_cations_1e14_per_cm2": {"La": 1.81, "Sr": 5.44}, "method": "Learned potentials made this structure. NEP89 quenched the two films, and PET-MAD relaxed them, and then, with every mass set to 25 u, melted the middle of the stack at 5000 K, held it at 3200 K for 4.5 ps, cooled it to 1400 K in 9 ps and then to 100 K, and relaxed it. r²SCAN at 500 eV (PAW, Γ point, dipole correction) then relaxed it for up to 12 steps, towards 0.12 eV/Å. Atoms tagged 0 stayed where the potentials put them, and those tagged 2 moved as one body. The undoped stacks' and crystalline oxides' values were calculated beforehand in the DFT code, with the same PAW files. A threshold shift is the vacuum step of a blank, which is the same stack with a layer of HfO₂, less this stack's.", "check_against_measurements": "This method missed its check: for six elements, differences between mean shifts were 0.32 V off, where 0.25 was allowed and predicting no change gives 0.44. That supports a large change's direction, and not its size. The other quantities are unchecked. Measured with Sr alone, in other stacks: the most negative of five caps of unknown dose (Kirsch et al., Applied Physics Letters, 2008), whose shifts were 0.25 to 0.6 V in size (Sivasubramani et al., VLSI Symposium 2007).", "limits": "There is no silicon channel, gate metal or fixed charge, and the layer was put at the interface by hand. The potentials have no explicit long-range electrostatics. PET-MAD's energies favour large dipoles more than r²SCAN's do, so it probably exaggerates differences between layers. The slab's free faces can set its gap. The melt's height is fixed by an assumed volume for each oxide, which the added thickness mostly repeats.", "note": "This is one small glass. Its step scatters from glass to glass by 0.6 to 1.2 V, depending on the layer, so only the mean of many is a prediction. A state's shares are as the DFT code divides it among the atoms, and another division would give other shares.", "zero_of_the_shifts": "The blank only adds HfO₂ to HfO₂, which should shift nothing, yet its vacuum step lies 0.26 ± 0.05 V from that of the stack with no layer, for an unknown cause. So the zero of these shifts is unsure by about that much, and those from the blank were mostly more negative than the measured ones.", "threshold_shift_of_all_cells_V": {"mean": -1.017, "standard_error": 0.077, "cells": 128, "mean_from_the_stack_with_no_layer": -0.752}, "r2SCAN": {"vacuum_step_hafnia_less_silica_eV": -0.468, "slab_gap_eV": 3.941, "highest_filled_state_shares": {"O": 0.96, "Si": 0.0, "Hf": 0.04, "La": 0.0, "Sr": 0.0}, "lowest_empty_state_shares": {"O": 0.47, "Si": 0.0, "Hf": 0.53, "La": 0.0, "Sr": 0.0}, "threshold_shift_V": -0.634, "largest_force_left_eV_per_angstrom": 0.113, "dopants": {"La": {"effective_coordination_number": 3.28, "oxygen_bond_angstrom": 2.255, "share_of_its_oxygens_on_Si": 0.71, "share_of_its_oxygens_on_Hf": 0.29}, "Sr": {"effective_coordination_number": 5.25, "oxygen_bond_angstrom": 2.546, "share_of_its_oxygens_on_Si": 0.44, "share_of_its_oxygens_on_Hf": 0.7}}, "Si_O_Si_bridges": 42, "oxygens_on_one_Si": 12, "O_O_bonds": 0}, "structure_from_the_learned_potentials": {"cell_angstrom": [10.5, 10.5, 29.0], "elements": "O Si O Si O O Si Si O Si O Si O O O O Si O O O O Si Si O O O Si O O O O O Si O O O O Si O O O O Si O O Si Si Si O O O Si O O Si O O O O O O Si Si O O O O O Si Si Si Si O O O O O Hf O Hf O Hf O O O O Hf O O O Hf O O O Hf Hf O O O O O Hf O O O Hf O O O O O Hf Hf Hf Hf Hf Hf O O Hf O O O O Hf Hf O Hf O O Hf O Hf O O O O Hf Hf Hf O O O O La Sr Sr O O Sr Sr O O O Sr O O Sr O O La", "tags": "11000111100000111010100001100110101010001001010000001100100111111111110012121112111122121221121111122122122212211212212221221212222211112212121111111111111111111", "positions_angstrom": [[3.994, 8.049, 12.721], [9.376, 1.547, 13.955], [5.775, 4.204, 5.444], [0.482, 7.724, 6.088], [7.397, 4.171, 7.454], [2.842, 3.941, 9.972], [5.87, 0.88, 10.058], [4.262, 7.443, 11.272], [8.344, 2.791, 14.268], [7.151, 4.893, 6.008], [1.87, 5.605, 8.323], [2.647, 4.184, 8.333], [4.549, 8.046, 6.346], [10.038, 4.964, 7.319], [6.642, 2.23, 9.462], [3.756, 7.111, 15.228], [6.49, 6.501, 9.664], [0.224, 9.252, 5.543], [7.644, 7.65, 9.582], [6.677, 8.81, 7.458], [0.334, 1.885, 14.571], [1.114, 0.074, 5.996], [10.056, 5.0, 5.688], [2.691, 8.866, 8.249], [0.391, 0.531, 7.364], [10.32, 7.576, 12.175], [2.618, 4.892, 11.351], [0.072, 7.45, 7.663], [1.223, 1.496, 5.215], [10.206, 6.128, 9.821], [9.336, 1.346, 12.289], [8.544, 4.627, 5.184], [3.422, 9.73, 9.449], [0.797, 4.043, 5.208], [1.066, 5.166, 11.779], [3.434, 2.932, 5.499], [6.92, 10.154, 9.805], [5.918, 7.465, 6.977], [4.088, 4.281, 7.598], [10.306, 6.548, 5.206], [5.714, 6.725, 11.085], [8.363, 1.619, 7.549], [0.286, 5.98, 8.344], [9.032, 3.369, 10.49], [2.669, 10.062, 6.049], [7.142, 3.844, 13.825], [9.507, 0.617, 8.172], [7.537, 9.067, 8.804], [5.611, 6.534, 8.269], [2.092, 7.518, 6.036], [8.942, 9.605, 8.276], [4.738, 3.371, 6.402], [7.007, 3.828, 12.209], [9.772, 0.991, 9.748], [7.131, 2.637, 7.939], [1.788, 3.089, 7.461], [8.892, 5.528, 11.945], [5.706, 2.26, 7.172], [6.842, 6.506, 6.04], [7.504, 5.252, 14.507], [8.712, 0.16, 14.509], [8.004, 4.427, 11.107], [4.355, 8.267, 14.295], [7.214, 5.089, 9.884], [4.341, 8.626, 10.197], [4.481, 0.477, 9.202], [5.508, 1.03, 11.603], [2.237, 10.271, 10.349], [9.956, 2.132, 10.936], [10.339, 6.151, 11.441], [1.808, 2.898, 5.824], [3.081, 8.616, 6.683], [2.02, 9.191, 20.137], [2.021, 8.993, 23.812], [8.886, 10.455, 20.224], [5.521, 8.991, 23.808], [5.906, 7.88, 19.706], [0.384, 4.737, 19.172], [0.607, 6.867, 18.701], [3.772, 2.593, 23.375], [3.49, 1.937, 14.335], [3.71, 3.841, 14.729], [7.665, 2.418, 18.916], [1.935, 4.232, 17.773], [3.774, 4.063, 21.984], [7.273, 4.062, 21.993], [3.739, 4.532, 18.551], [2.03, 6.55, 23.757], [2.14, 4.925, 20.165], [0.27, 4.066, 21.996], [7.27, 2.589, 23.379], [10.002, 4.451, 17.242], [7.707, 9.924, 17.666], [9.02, 6.549, 23.764], [3.776, 8.072, 19.711], [9.449, 1.339, 18.78], [5.778, 0.356, 20.143], [0.844, 9.514, 15.664], [0.32, 2.626, 19.158], [2.025, 3.742, 23.804], [7.275, 1.336, 21.793], [7.207, 9.486, 19.493], [3.779, 6.591, 21.798], [0.263, 1.34, 21.798], [8.588, 7.917, 19.696], [5.524, 5.18, 22.281], [0.268, 9.311, 21.999], [7.274, 6.589, 21.802], [7.053, 5.987, 17.76], [3.77, 9.311, 21.992], [9.019, 3.74, 23.812], [9.479, 9.823, 16.327], [0.755, 3.051, 16.417], [3.772, 7.842, 23.385], [2.118, 0.384, 14.949], [0.271, 7.844, 23.392], [9.021, 5.181, 22.288], [4.338, 4.338, 16.623], [5.522, 1.297, 23.744], [7.271, 7.841, 23.389], [3.77, 1.336, 21.793], [9.546, 1.56, 16.826], [7.273, 9.308, 21.994], [5.522, 6.547, 23.758], [0.101, 8.473, 19.665], [0.269, 2.593, 23.382], [5.765, 4.764, 20.102], [5.522, 10.425, 22.275], [0.273, 6.592, 21.807], [9.019, 8.992, 23.816], [2.019, 10.428, 22.281], [5.518, 3.739, 23.805], [7.333, 6.218, 19.631], [4.094, 9.282, 18.288], [6.0, 8.374, 14.415], [9.014, 5.13, 20.108], [2.019, 1.301, 23.749], [9.019, 10.429, 22.282], [6.164, 2.491, 20.114], [2.024, 5.182, 22.282], [4.523, 2.673, 19.054], [9.017, 1.298, 23.756], [3.129, 6.372, 10.907], [3.704, 6.566, 18.44], [0.432, 9.8, 11.554], [7.66, 3.951, 16.802], [2.918, 0.808, 18.8], [0.962, 2.344, 11.198], [8.944, 8.012, 15.717], [3.109, 1.763, 11.768], [1.633, 6.566, 16.387], [3.418, 4.246, 12.593], [10.431, 9.909, 18.266], [1.804, 4.272, 15.164], [5.543, 7.64, 16.943], [2.043, 1.53, 16.686], [3.853, 9.753, 14.779], [5.804, 0.718, 13.998], [5.815, 3.224, 14.468], [1.711, 0.054, 13.036], [8.105, 7.37, 13.869]]}, "structure_after_r2SCAN": {"cell_angstrom": [10.5, 10.5, 29.0], "elements": "O Si O Si O O Si Si O Si O Si O O O O Si O O O O Si Si O O O Si O O O O O Si O O O O Si O O O O Si O O Si Si Si O O O Si O O Si O O O O O O Si Si O O O O O Si Si Si Si O O O O O Hf O Hf O Hf O O O O Hf O O O Hf O O O Hf Hf O O O O O Hf O O O Hf O O O O O Hf Hf Hf Hf Hf Hf O O Hf O O O O Hf Hf O Hf O O Hf O Hf O O O O Hf Hf Hf O O O O La Sr Sr O O Sr Sr O O O Sr O O Sr O O La", "tags": "11000111100000111010100001100110101010001001010000001100100111111111110012121112111122121221121111122122122212211212212221221212222211112212121111111111111111111", "positions_angstrom": [[3.836, 7.998, 12.613], [9.244, 1.369, 13.848], [5.775, 4.204, 5.444], [0.482, 7.724, 6.088], [7.397, 4.171, 7.454], [2.809, 3.876, 9.946], [5.849, 0.86, 10.044], [4.252, 7.398, 11.2], [8.221, 2.621, 14.146], [7.151, 4.893, 6.008], [1.87, 5.605, 8.323], [2.647, 4.184, 8.333], [4.549, 8.046, 6.346], [10.038, 4.964, 7.319], [6.616, 2.212, 9.448], [3.595, 6.87, 15.046], [6.503, 6.495, 9.658], [0.224, 9.252, 5.543], [7.663, 7.641, 9.564], [6.677, 8.81, 7.458], [0.188, 1.693, 14.487], [1.114, 0.074, 5.996], [10.056, 5.0, 5.688], [2.691, 8.866, 8.249], [0.391, 0.531, 7.364], [10.132, 7.503, 12.121], [2.612, 4.84, 11.315], [0.072, 7.45, 7.663], [1.223, 1.496, 5.215], [10.169, 6.074, 9.804], [9.301, 1.216, 12.184], [8.544, 4.627, 5.184], [3.428, 9.725, 9.436], [0.797, 4.043, 5.208], [1.098, 5.236, 11.783], [3.434, 2.932, 5.499], [6.926, 10.144, 9.815], [5.918, 7.465, 6.977], [4.088, 4.281, 7.598], [10.306, 6.548, 5.206], [5.75, 6.748, 11.092], [8.363, 1.619, 7.549], [0.286, 5.98, 8.344], [8.947, 3.256, 10.389], [2.669, 10.062, 6.049], [6.995, 3.653, 13.713], [9.507, 0.617, 8.172], [7.537, 9.067, 8.804], [5.611, 6.534, 8.269], [2.092, 7.518, 6.036], [8.942, 9.605, 8.276], [4.738, 3.371, 6.402], [6.902, 3.699, 12.093], [9.863, 0.966, 9.717], [7.131, 2.637, 7.939], [1.788, 3.089, 7.461], [8.886, 5.34, 11.93], [5.706, 2.26, 7.172], [6.842, 6.506, 6.04], [7.301, 5.071, 14.393], [8.562, -0.027, 14.35], [7.949, 4.311, 11.053], [4.181, 8.096, 14.204], [7.203, 5.075, 9.862], [4.35, 8.598, 10.147], [4.495, 0.448, 9.143], [5.437, 0.969, 11.574], [2.234, 10.27, 10.312], [9.944, 2.102, 10.919], [10.278, 6.068, 11.425], [1.808, 2.898, 5.824], [3.081, 8.616, 6.683], [1.85, 8.928, 19.982], [1.851, 8.616, 23.634], [8.736, 10.114, 20.045], [5.351, 8.614, 23.63], [5.741, 7.573, 19.532], [0.216, 4.48, 19.021], [0.452, 6.6, 18.575], [3.602, 2.217, 23.196], [3.356, 1.742, 14.23], [3.581, 3.645, 14.642], [7.516, 2.086, 18.786], [1.785, 4.008, 17.63], [3.604, 3.686, 21.806], [7.103, 3.685, 21.814], [3.588, 4.241, 18.451], [1.86, 6.173, 23.579], [1.986, 4.593, 20.008], [0.101, 3.689, 21.818], [7.1, 2.212, 23.201], [9.836, 4.202, 17.105], [7.518, 9.6, 17.476], [8.85, 6.172, 23.586], [3.609, 7.787, 19.555], [9.32, 1.047, 18.644], [5.603, 0.021, 19.957], [0.674, 9.312, 15.502], [0.187, 2.353, 18.946], [1.855, 3.365, 23.626], [7.105, 0.96, 21.615], [7.044, 9.17, 19.306], [3.609, 6.214, 21.62], [0.093, 0.963, 21.62], [8.42, 7.6, 19.521], [5.354, 4.804, 22.102], [0.099, 8.935, 21.821], [7.104, 6.213, 21.624], [6.886, 5.66, 17.613], [3.6, 8.934, 21.814], [8.849, 3.364, 23.634], [9.31, 9.586, 16.163], [0.617, 2.813, 16.325], [3.602, 7.466, 23.207], [1.955, 0.19, 14.848], [0.101, 7.468, 23.214], [8.851, 4.805, 22.11], [4.213, 4.128, 16.515], [5.352, 0.921, 23.566], [7.101, 7.465, 23.21], [3.6, 0.96, 21.615], [9.351, 1.289, 16.7], [7.103, 8.932, 21.816], [5.352, 6.17, 23.58], [-0.085, 8.207, 19.513], [0.1, 2.217, 23.204], [5.587, 4.444, 19.938], [5.352, 10.048, 22.097], [0.103, 6.215, 21.629], [8.849, 8.616, 23.638], [1.85, 10.052, 22.103], [5.348, 3.362, 23.627], [7.169, 5.912, 19.474], [3.906, 8.954, 18.105], [5.821, 8.202, 14.319], [8.832, 4.792, 19.938], [1.849, 0.925, 23.571], [8.849, 10.052, 22.104], [6.01, 2.148, 19.963], [1.854, 4.805, 22.104], [4.398, 2.358, 18.865], [8.847, 0.922, 23.577], [3.202, 6.267, 10.785], [3.537, 6.266, 18.311], [0.354, 9.64, 11.418], [7.515, 3.632, 16.685], [2.798, 0.513, 18.67], [0.895, 2.51, 11.243], [8.794, 7.786, 15.532], [3.004, 1.679, 11.727], [1.526, 6.308, 16.293], [3.391, 4.172, 12.551], [10.262, 9.622, 18.088], [1.678, 4.024, 15.057], [5.362, 7.265, 16.796], [1.898, 1.286, 16.587], [3.664, 9.55, 14.735], [5.633, 0.503, 13.982], [5.687, 2.997, 14.353], [1.557, -0.063, 12.916], [7.904, 7.181, 13.714]]}, "run_times": ["melt and quench of 2 cells with the learned potential PET-MAD, 64 runs (161 atoms): 2,054 to 5,359 s each on 4 vCPUs (AMD EPYC, Intel Xeon).", "r²SCAN relaxation, 128 runs (161 atoms): 134 to 1,491 s each on 16 vCPUs (AMD EPYC, Intel Xeon).", "HSE06 single point, 4 runs (161 atoms): 350 to 534 s each on 16 vCPUs (AMD EPYC)."]}